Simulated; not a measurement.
{"formula": "Sr4As2O", "space_group": "I4/mmm", "property": "point defect", "of": {"defect": "Sr vacancy", "site": ["Sr", "4c", 0, 0.5, 0]}, "method": {"name": "r²SCAN+rVV10 supercell at one k-point, searched from several starting structures in PBEsol, corrected for its size, and set against HSE06's band edges", "program": "VASP 6.6.1, with our DFT code for the band edges and the permittivity, and pydefect 0.10.1 for the correction", "known_error": "This sort of defect wasn't checked systematically, but donors' levels deeper than 0.1 eV were 0.4 eV from measured ones on average, and anion vacancies' 0.6 eV, and localised holes were up to 0.8 eV too deep; formation energies were 0.5 eV off for Schottky and Frenkel pairs, nearly all in halides, and a like calculation of neutral oxygen vacancies was 0.8 eV off."}, "notes": ["Charges from +2 to −2 were calculated, in a supercell of 56 atoms whose images lie 9.7 Å apart. There, at one mean-value k-point, away from Γ, VASP relaxed 21 defect structures with PBEsol, and then, with r²SCAN+rVV10, the best at each charge that the defect held. A relaxation stops, often at its first step in the second functional, once it is predicted to gain under 4 meV more in the first or 8 meV in the second, and that gain is counted. One that runs out of steps may have up to 50 meV left. The size correction (after Kumagai and Oba) uses a static permittivity of 25 to 44 by axis. Of two sites it is on the one that is lowest at a charge of −2, by 0.17 eV in PBEsol. Its other charges were started only there, and on another site its levels may differ.", "At a charge of 0 or above, the vacancy's holes can bond the anions around it in many ways. So further starting structures brought those anions together, or moved one towards the empty site. The most promising new structures, if any, were also relaxed in r²SCAN+rVV10, and count where it finds them clearly lower. A still lower one isn't ruled out.", "The remaining notes are on the crystal's structure and ground state.", "The gap in r²SCAN+rVV10 is typically 20 to 30% too narrow, by our tests."], "caution": "Some of these results are doubtful; see the notes after them.", "values": {"host_band_gap_eV": 1.83, "stable_charges": [0, -1, -2], "further_charges_may_be_stable": true, "transition_levels": [{"charges": "0/-1", "above_valence_band_eV": null, "below_conduction_band_eV": null}, {"charges": "-1/-2", "above_valence_band_eV": 0.42, "below_conduction_band_eV": 1.41, "kind": "hole localised at the defect"}], "formation_energy_with_fermi_level_at_valence_band_top_eV": {"0": null, "-1": 2.38, "-2": 2.8}, "formation_energy_with_fermi_level_in_mid_gap_eV": 0.97, "growth_for_these_energies": {"favours_the_defect": "most", "chemical_potentials_from_elements_at_0_K_eV": {"Sr": -1.9}, "in_equilibrium_with": ["solid SrO from the Materials Project", "solid SrAs from the Materials Project"]}, "opposite_growth": {"chemical_potentials_from_elements_at_0_K_eV": {"Sr": 0.0}, "in_equilibrium_with": ["elemental Sr"], "adds_to_formation_energy_eV": 1.9}, "unpaired_electrons": {"-1": 1, "-2": 0}, "capture_of_a_carrier": {"charge_before": -1, "captures": "electron", "zero_phonon_line_eV": 1.41, "relaxation_energy_eV": 0.41, "mean_phonon_energy_meV": 22, "huang_rhys_factor": 19.1, "classical_barrier_to_nonradiative_capture_eV": 0.61, "emission_peak_if_radiative_eV": 1.0, "emission_width_at_300_K_eV": 0.35}}, "structure": {"cell": {"a": 4.827, "c": 16.284}, "sites": [["Sr", "4c", 0, 0.5, 0], ["Sr", "4e", 0, 0, 0.1731], ["As", "4e", 0, 0, 0.364], ["O", "2a", 0, 0, 0]], "relaxed_in": "r²SCAN+rVV10", "starting_structure": "a calculated one from the Materials Project"}, "ground_state": {"method": "r²SCAN+rVV10", "program": "our DFT code", "energy_above_hull_meV_per_atom": 0, "magnetic_order": "none"}, "notes_on_the_results": {"notes": ["Aligned by the mean electrostatic potential, HSE06's valence-band top lies 0.24 eV below r²SCAN+rVV10's, and its conduction-band bottom 0.10 eV above r²SCAN+rVV10's, whose gap is 1.49 eV with the supercell's settings. Unless it is said below, a deep level stays put while those edges move, so its depth changes by that edge's shift.", "The level (0/−1) isn't given: a further hole may well be held like the one before it, but this method can't show how deeply. At the level (−1/−2) the hole is localised on a pair of As that were 4.61 Å apart. Its energy is taken from the orbital that it empties, in the distorted cell with that orbital filled, since r²SCAN would spread it out, and moves with the valence-band top from r²SCAN to HSE06. It isn't known whether the defect can turn positive.", "At a charge of −2, its 2 nearest O (at first 2.41 Å away) move about 0.05 Å outwards. At a charge of −1 the defect has the localised hole. It is shared by two As, which close from 4.61 to 4.42 Å and hold 38% and 34% of its orbital.", "At a charge of −1 the defect can capture an electron from the conduction-band bottom, which frees 1.41 eV. The atoms then move, by 4.1 amu^½ Å in mass-weighted distance, and give 0.41 eV to phonons, so the emission peaks at 1.00 eV. Of that relaxation, 0.12 eV is the correction for the cell's size, mostly for the ions' polarisation beyond it. The motion and its forces are only those within the cell. By the forces that set off that motion, the phonons' mean energy is 22 meV, and so the Huang–Rhys factor is 19. That makes the band 0.22 eV wide at half its height in the cold, and 0.35 eV at 300 K. The two states' parabolas cross 0.61 eV up, which is the classical barrier to capture without light. Any error in HSE06's gap passes into these energies. Stiff modes rule the phonons' mean energy, so the Huang–Rhys factor is a lower bound. In our tests in GaN, this method's emission peaks were 0.15 to 0.9 eV too low.", "These further numbers aren't settled. A state at a charge of 0 isn't counted, since this method can't put a further, loosely held hole on the same footing as the trapped first one. If it is counted, then by r²SCAN+rVV10's own states, at +2, +1, 0, −1 and −2, without the trapped one, (0/−1) lies 0.10 eV inside the valence band. A carrier in a wide orbital is counted from its band edge there, and moves with it from r²SCAN to HSE06. The energy of so spread a hole depends on the cell. At its one k-point, the perfect crystal's highest filled level lies 0.10 eV below the valence-band top.", "These numbers aren't settled, and are only for information. With the Fermi level at the valence-band top, the formation energy came out at 2.37 eV or less at a charge of 0. A bound isn't a run's energy, but that of the next charge with a weakly bound carrier added.", "With the Fermi level at the valence-band top, the formation energy is 3.61 eV at a charge of +1. By these runs that charge is never stable, and in a larger cell the defect may not keep it.", "O₂ is taken as no richer than at 1000 K and 1 bar, and all else is at 0 K. With the Fermi level less than 0.43 eV below the conduction-band bottom its energy is below zero, so it would form until it had pushed the Fermi level back."]}, "run_times": {"this_property": ["Our DFT code, r²SCAN single point, 2 runs (7 atoms): 6 s (75 k-points) and 7 s (243 k-points) on 4 vCPUs (AMD EPYC).", "Our DFT code, r²SCAN single point with band energies, 2 runs (7 atoms, 75 k-points): 6 s (bands at 6 k-points) and 13 s (bands at 39 k-points) on 4 vCPUs (AMD EPYC).", "Our DFT code, HSE06 single point with band energies (7 atoms, 75 k-points, bands at 1 k-point): 24 s on 16 vCPUs (AMD EPYC).", "Our DFT code, r²SCAN single point with band energies (7 atoms, 147 k-points, bands at 4 k-points): 8 s on 4 vCPUs (AMD EPYC).", "Our DFT code, r²SCAN DFPT Γ-point phonons, permittivity and Born charges with their ground state (7 atoms, 72 k-points, further k-points of its own for the field's response): 18 s on 16 vCPUs (AMD EPYC).", "Our DFT code, r²SCAN DFPT Γ-point phonons with their ground state (7 atoms, 392 k-points): 32 s on 16 vCPUs (AMD EPYC).", "pydefect, finite-size charge corrections, 20 runs: 2 to 9 s each on 4 vCPUs (AMD EPYC), summing to 57 s.", "Its runs, timed or not, include those on the perfect crystal, and any on an element, but not those behind its hull of competing phases."]}}